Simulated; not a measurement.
{"formula": "Ti4WZn3", "space_group": "P4/mmm", "property": "Bader charges", "method": {"name": "r²SCAN, with Bader's analysis of the density", "program": "our DFT code", "known_error": "In our tests on over 100 crystals, our DFT code's and VASP's mean charges of an element differed by 0.01 e in the median, and by about 0.3 e at most, in perchlorates, where our DFT code's match a calculation with all the electrons."}, "notes": ["Sites are numbered by element in the order of the structure's list, and are given only where an element's atoms differ by 0.05 e or more.", "A Bader charge is not an oxidation state: in a salt it's usually smaller, and in an alloy it also counts how the atoms share the space.", "Our own script averages the atoms' charges, and gives any maximum of the density on a bond between two like atoms of a non-metal or metalloid to those atoms.", "Electrons between the atoms, as in an electride, count as an atom's unless the density has a maximum there.", "The values leave out spin–orbit coupling."], "caution": "The crystal's structure or ground state is in some doubt; see the notes after the results.", "structure": {"cell": {"a": 3.19, "c": 12.284}, "sites": [["Ti", "2g", 0, 0, 0.1211], ["Ti", "2g", 0, 0, 0.3763], ["W", "1c", 0.5, 0.5, 0], ["Zn", "1d", 0.5, 0.5, 0.5], ["Zn", "2h", 0.5, 0.5, 0.2485]], "relaxed_in": "r²SCAN", "starting_structure": "a calculated one from the Alexandria database"}, "values": {"mean_charges_e": {"Ti": 1.14, "W": -1.4, "Zn": -1.05}, "charges_of_unlike_sites_e": {"Ti1": 1.19, "Ti2": 1.08, "Zn1": -1.1, "Zn2": -1.02}, "mean_basin_volumes_Å3": {"Ti": 11.5, "W": 22.4, "Zn": 18.8}}, "ground_state": {"method": "r²SCAN", "program": "our DFT code", "energy_above_hull_meV_per_atom": 22, "magnetic_order": "antiferromagnetic"}, "notes_on_the_results": {"notes": ["The remaining notes are on the crystal's structure and ground state.", "Only some starts reach its moments, and DFT often gives such a metal moments that the real one lacks, so this one's may not be real.", "In its magnetic order, a distortion strains the crystal by up to 0.8%, which is averaged out in the structure that is given."]}, "run_times": {"this_property": ["Our DFT code, r²SCAN single point with Bader charges (16 atoms, 392 k-points, spin-polarised): 62 s on 16 vCPUs (AMD EPYC)."]}}